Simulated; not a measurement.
{"formula": "Cs5Au4Cl", "space_group": "Immm", "property": "electric field gradients and quadrupole couplings", "method": {"name": "r²SCAN", "program": "dft", "known_error": "These runs use's own PAW data, which differ from the ground state's."}, "notes": ["The gradients are for atoms at rest. Vzz is the tensor's principal value of largest size. A coupling is the size of eQVzz/h, for the isotope's tabulated quadrupole moment Q (Stone, IAEA, INDC(NDS)-0833, 2021). A site's number counts its element's sites in the structure's order.", "Spin–orbit coupling is left out, which can move the gradients at and beside Au. In our tests it moved some heavy elements' by next to nothing, and Bi's in Bi₂Se₃ by over half.", "The remaining notes are on the crystal's structure and ground state.", "In an intermetallic compound, boride, carbide or silicide of a transition metal, the gap in r²SCAN can be too wide as well as too narrow."], "caution": "Some of these results are doubtful; see the notes after them.", "values": {"sites": {"Cs1": {"Vzz_1e21_V_per_m2": -1.38, "asymmetry": 0.64, "isotope": "133Cs", "quadrupole_coupling_size_MHz": 0.114, "highest_NQR_line_MHz": 0.023}, "Cs2": {"Vzz_1e21_V_per_m2": 0.6, "asymmetry": 0.21, "isotope": "133Cs", "quadrupole_coupling_size_MHz": 0.05, "highest_NQR_line_MHz": 0.011}, "Cs3": {"Vzz_1e21_V_per_m2": 1.7, "asymmetry": 0.53, "isotope": "133Cs", "quadrupole_coupling_size_MHz": 0.141, "highest_NQR_line_MHz": 0.029}, "Au1": {"Vzz_1e21_V_per_m2": 0.32, "asymmetry": 0.46, "Vzz_axis": "along c", "isotope": "197Au", "quadrupole_coupling_size_MHz": 4.18, "highest_NQR_line_MHz": 2.16}, "Au2": {"Vzz_1e21_V_per_m2": -0.34, "asymmetry": 0.66, "Vzz_axis": "along a", "isotope": "197Au", "quadrupole_coupling_size_MHz": 4.48, "highest_NQR_line_MHz": 2.4}, "Cl": {"Vzz_1e21_V_per_m2": -0.35, "asymmetry": 0.94, "isotope": "35Cl", "quadrupole_coupling_size_MHz": 0.695, "highest_NQR_line_MHz": 0.396}}}, "structure": {"cell": {"a": 5.085, "b": 7.213, "c": 25.62}, "sites": [["Cs", "2a", 0, 0, 0], ["Cs", "4i", 0, 0, 0.2017], ["Cs", "4i", 0, 0, 0.4056], ["Au", "4j", 0.5, 0, 0.1004], ["Au", "4j", 0.5, 0, 0.3029], ["Cl", "2d", 0.5, 0, 0.5]], "relaxed_in": "r²SCAN", "starting_structure": "a calculated one from the Alexandria database"}, "ground_state": {"method": "r²SCAN", "program": "dft", "energy_above_hull_meV_per_atom": 54, "magnetic_order": "none"}, "notes_on_the_results": {"notes": ["By Löwdin's projections in the DFT code, Au1's d orbitals hold 9.84 electrons, and dxy + dx²−y² − (dxz + dyz)/2 − dz² is 0.00, with z along the axis of Vzz; Au2's d orbitals hold 9.84 electrons, and dxy + dx²−y² − (dxz + dyz)/2 − dz² is 0.00, with z along the axis of Vzz. These counts move charge from anions to cations, so they compare only between sites with like neighbours, and to about 0.03 electron. A positive imbalance makes Vzz more positive, but uneven p orbitals, which aren't counted, often outweigh it.", "The gradient at Au1 and Au2 is less sure than the known error says. Those of linear gold(I) were 11 to 38% too small, and those of square-planar gold(III) up to 1.9 mm/s off, most of all where the measured one is near zero.", "Where the asymmetry is near 1, Vzz's sign and axis say little."]}, "run_times": {"this_property": ["r²SCAN single point with electric field gradients (10 atoms, 80 k-points): 24 s on 4 vCPUs (Intel Xeon).", "r²SCAN single point (10 atoms, 80 k-points): 34 s on 4 vCPUs (Intel Xeon).", "Together these used 3.9 vCPU-minutes."]}}